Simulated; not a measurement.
{"material": "amorphous In₂₀Ge₁₄Se₅₀S₁₆", "nominal_atomic_percent": {"Ge": 14.0, "In": 20.0, "S": 16.0, "Se": 50.0}, "how_its_cells_were_made": "A learned potential (a NEP) cooled 6 melts of about 100 atoms (starting temperature 1200 K) at 0.7 K/ps, under 0.3 GPa, and another, PET-MAD, annealed them. VASP, in r²SCAN+rVV10 without spin, then relaxed each glass's atoms and volume at 0 K. The melts were cooled under a load, which was chosen to bring six trial glasses near their measured densities. So fast a quench leaves more disorder than a real glass has, and the composition may really crystallise or unmix.", "cell": "Number 6 of 6. One cell's values scatter about the glass's.", "atoms_in_the_cell": {"Ge": 14, "In": 20, "S": 16, "Se": 50}, "structure": {"method": "A learned potential's quench, last relaxed in r²SCAN+rVV10 by our DFT code.", "cubic_cell_side_angstrom": 14.039, "positions_angstrom": {"Ge": [[10.37, 8.74, 5.81], [12.63, 10.91, 8.34], [9.43, 10.25, 11.08], [0.24, 0.28, 9.95], [10.77, 12.08, 4.32], [12.95, 1.1, 12.5], [11.7, 5.67, 3.93], [8.47, 1.49, 6.64], [2.05, 9.84, 7.77], [12.25, 6.22, 13.04], [6.09, 8.44, 3.96], [11.93, 13.73, 1.55], [3.19, 6.64, 8.67], [1.69, 13.31, 6.76]], "In": [[5.44, 1.73, 12.32], [11.73, 3.25, 1.58], [7.43, 2.18, 9.65], [5.39, 5.63, 11.2], [8.12, 6.1, 3.38], [3.53, 10.5, 3.05], [6.74, 12.51, 11.4], [8.52, 7.53, 12.71], [4.12, 9.08, 13.55], [1.3, 4.0, 4.85], [11.52, 2.15, 9.51], [7.7, 0.51, 3.59], [4.49, 13.14, 0.82], [3.7, 1.36, 4.45], [11.44, 7.88, 9.78], [4.64, 5.32, 3.63], [0.94, 8.17, 12.05], [0.69, 11.31, 1.07], [7.97, 11.7, 5.74], [0.74, 7.09, 1.75]], "S": [[4.08, 10.74, 8.21], [7.97, 8.52, 2.8], [3.05, 7.74, 10.57], [12.74, 0.24, 8.38], [2.4, 12.74, 2.29], [2.66, 2.19, 0.53], [4.38, 7.79, 2.71], [12.98, 8.11, 13.98], [8.71, 12.01, 10.01], [13.61, 13.14, 11.72], [9.32, 0.88, 8.6], [10.32, 12.51, 6.4], [12.4, 13.48, 3.71], [10.15, 5.64, 12.68], [1.19, 1.51, 4.03], [6.88, 14.02, 6.13]], "Se": [[3.05, 0.52, 13.09], [2.54, 6.95, 13.81], [5.38, 10.69, 1.14], [0.75, 11.16, 6.21], [9.97, 6.34, 5.5], [3.45, 3.97, 11.75], [3.97, 3.62, 5.65], [5.41, 1.04, 2.47], [4.26, 3.63, 14.01], [13.46, 4.48, 0.0], [0.23, 2.44, 11.01], [6.88, 13.88, 13.58], [6.1, 6.9, 13.36], [6.26, 6.61, 5.44], [2.29, 13.79, 9.02], [8.95, 4.65, 8.66], [13.7, 1.12, 0.77], [9.52, 2.0, 4.64], [1.88, 10.58, 12.88], [6.67, 4.27, 2.38], [10.75, 1.74, 11.96], [2.17, 4.86, 2.58], [10.44, 5.63, 1.93], [8.63, 12.13, 3.11], [5.55, 0.42, 9.97], [5.55, 6.27, 8.72], [8.81, 10.03, 13.32], [5.53, 10.13, 11.37], [2.4, 7.77, 6.71], [11.44, 9.82, 3.97], [0.3, 4.8, 7.14], [7.3, 3.6, 11.77], [2.08, 4.49, 8.63], [12.25, 8.48, 7.35], [3.84, 13.33, 5.92], [12.52, 3.47, 4.14], [0.59, 10.06, 9.61], [13.45, 7.13, 4.09], [10.09, 1.19, 1.24], [0.23, 1.0, 6.05], [12.15, 11.66, 0.51], [11.79, 10.23, 10.91], [8.3, 9.33, 6.74], [5.32, 10.44, 5.02], [1.13, 9.52, 2.92], [3.78, 11.35, 10.29], [8.82, 8.09, 10.05], [11.16, 4.3, 8.05], [13.28, 6.35, 10.83], [7.18, 3.51, 7.3]]}}, "density": {"method": "The volume that VASP's r²SCAN+rVV10 gave after the learned potential's quench.", "known_error": "It was about 4% under the measured density in 32 chalcogenide glasses and films.", "g_per_cm3": 4.67}, "thermal_conductivity": {"method": "Calculated by the harmonic theory of Allen and Feldman, in r²SCAN+rVV10 without spin, by our plane-wave PAW DFT code. That relaxed the cell's atoms again at its volume, to 0.003 eV/Å, and found its force constants by perturbation theory, at 300 eV and Γ. They were interpolated to 4×4×4 wavevectors, with the long-ranged forces of the Born charges. A mode's diffusivity sums its couplings to the others by the heat flux, and we gave that sum's delta function a Gaussian's standard deviation of 0.46 meV, which is four spacings of the lower half of the modes. The modes have Bose–Einstein statistics, and the structure is frozen at every temperature. Anharmonicity, the long free paths of sound waves, any electrons' heat and a film's interfaces are left out.", "known_error": "It usually reads low, and it failed its check on changes. For about 35 chalcogenide glasses and films at room temperature, it gave a median of about 0.75 of the measured value, and 0.6 to 1.15 for eight in ten. Most bulk selenides read about 0.7, as did Ge₂Sb₂Te₅, the best-measured film, while one laboratory's films and two Te-rich glasses mostly read high. It followed the changes among bulk Ge–Ga–Se glasses, but among like tellurides it did worse than assuming none. Other temperatures are unchecked, and many such glasses soften or crystallise below 600 K.", "at_300_k_w_per_m_k": 0.173, "along_x_y_and_z_at_300_k_w_per_m_k": [0.175, 0.184, 0.159], "by_temperature_w_per_m_k": {"100 K": 0.152, "150 K": 0.164, "200 K": 0.169, "250 K": 0.171, "300 K": 0.173, "400 K": 0.174, "500 K": 0.175, "600 K": 0.176}}, "dielectric_response": {"method": "Perturbation theory in r²SCAN+rVV10 by our DFT code, on one shifted k-point, with the ions' part from the harmonic modes at Γ. One soft mode can dominate that part in a cell.", "known_error": "These weren't checked against measurements, and defect levels in a quenched cell's gap can inflate them. In 99 chalcogenide cells the electronic constant was a median 6% above that of a method in VASP, and the static one 9%. In this cell, the program warned that the k-points may be too few for this response.", "electronic_dielectric_constant": 7.1, "static_dielectric_constant": 14.9, "mean_born_charges_e": {"Ge": 2.57, "In": 3.04, "S": -1.73, "Se": -1.38}}, "run_times": ["r²SCAN+rVV10 relaxation, perturbation theory with a field and Allen–Feldman sums in our DFT code (100 atoms): 861 s on 16 vCPUs (AMD EPYC)."]}